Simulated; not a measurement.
{"formula": "RbC3O3N7", "space_group": "Pca2_1", "property": "band gap", "method": {"name": "HSE06, without phonons or spin–orbit coupling, but for the values that name the coupling", "program": "dft", "known_error": "In our tests on 150 semiconductors to which it gave 1 to 4 eV, HSE06 missed the measured gap by 0.3 eV on average, and was up to about 1 eV too narrow in ionic ones."}, "notes": ["Coordinates of k are in the reciprocal axes of the conventional cell."], "values": {"band_gap_eV": 3.44, "gap_type": "direct", "valence_top_at": "Γ", "conduction_bottom_at": "Γ", "least_direct_gap_eV": 3.44, "band_gap_with_spin_orbit_eV": 3.44}, "structure": {"cell": {"a": 10.281, "b": 10.024, "c": 7.4}, "sites": [["Rb", "4a", 0.088, 0.1255, 0], ["C", "4a", 0.0268, 0.6152, 0], ["C", "4a", 0.1501, 0.6345, 0.9158], ["C", "4a", 0.2082, 0.7505, 0.8322], ["O", "4a", 0.1165, 0.2366, 0.3785], ["O", "4a", 0.1342, 0.4397, 0.0336], ["O", "4a", 0.1383, 0.2896, 0.6609], ["N", "4a", 0.0191, 0.4976, 0.0724], ["N", "4a", 0.0839, 0.2964, 0.5148], ["N", "4a", 0.1428, 0.8563, 0.7688], ["N", "4a", 0.1494, 0.8843, 0.2372], ["N", "4a", 0.1629, 0.7655, 0.3142], ["N", "4a", 0.2154, 0.5235, 0.9396], ["N", "4a", 0.2348, 0.9386, 0.7098]], "relaxed_in": "r²SCAN", "starting_structure": "a measured one from the Crystallography Open Database"}, "ground_state": {"method": "r²SCAN", "program": "dft", "energy_above_hull_meV_per_atom": 703, "band_gap_eV": 2.5, "magnetic_order": "none"}, "notes_on_the_results": {"notes": ["The valence bands are as high at the zone-boundary point k = (0, 0.5, 0), to within 0.01 eV.", "Spin–orbit coupling doesn't change the gap in r²SCAN on this structure, and so is taken not to change HSE06's."]}, "run_times": {"this_property": ["HSE06 single point with band energies (56 atoms, 3×3×3 k-mesh, bands at 7 k-points): 56 s on 32 vCPUs (AMD EPYC).", "r²SCAN+SOC single point with band energies (56 atoms, 3×3×3 k-mesh, with a search for the band edges over many further k-points): 4.0 min on 16 vCPUs (AMD EPYC).", "Together these used 95 vCPU-minutes.", "Of these, the runs added for a study of the band edges with spin–orbit coupling (methods run: r²SCAN+SOC) used 65 vCPU-minutes.", "A calculation may also rest on runs that weren't added for it."]}}